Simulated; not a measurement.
{"formula": "C9H11Cl3N6Pt", "space_group": "P2_1/m", "property": "relaxed structure and formation energy", "method": {"name": "r²SCAN+rVV10", "program": "dft", "known_error": "On molecular and organic crystals with hydrogen in our tests, none with a Hubbard U, it put 14 formation energies 0.1 eV per atom below their measured enthalpies, and made volumes 5% too small, on average. Its competing phases and elements may have used any of our builds. Put on one zero, their energies agreed within 0.13 meV per atom in nine of ten, but about one magnetic run in fifty ended in another state."}, "notes": ["The values with spin–orbit coupling rest on a further run, with no atom moved. All the others leave it out.", "The hull is built from a list of measured and predicted phases of these elements, in the same method. Most of those were relaxed by a learned potential and then loosely by DFT, which in a few left the potential's cell as it was.", "In our tests the cohesive energies of 22 transition metals missed by 0.4 eV per atom on average, and a compound carries its elements' errors in proportion.", "The formation energy leaves out zero-point energy, which matters with so much hydrogen, and in our tests those of compounds rich in N–H bonds lay 0.06 to 0.19 eV per atom below their measured enthalpies.", "The cohesive energy is relative to free atoms, and not to free molecules.", "An organic compound can lie far above the hull and still keep, since its bonds change only over high barriers.", "The groups are judged by their atoms' distances, and leave out bonds to metals.", "A label such as C1 counts that element's sites, in the structure's order.", "The formation energy is relative to fcc Pt, graphite, N₂ molecules, H₂ molecules and Cl₂ molecules.", "Our list of phases has no other structure of this formula, so none was compared.", "In a crystal of molecules, the gap in r²SCAN+rVV10 was typically 35 to 45% narrower than by G₀W₀ in our tests."], "values": {"formation_energy_eV_per_atom": -0.099, "energy_above_hull_meV_per_atom": 304, "cohesive_energy_eV_per_atom": 4.56, "band_gap_eV": 2.69, "gap_is_direct": true, "least_direct_gap_eV": 2.69, "density_g_per_cm3": 2.45, "volume_Å3_per_atom": 11.42, "magnetic_order": "none", "formation_energy_with_spin_orbit_eV_per_atom": -0.1, "band_gap_with_spin_orbit_eV": 2.73, "least_direct_gap_with_spin_orbit_eV": 2.73, "covalent_groups_of_non_metals_per_formula_unit": {"C3H3N2": 1, "C3H4N2": 2}, "dimensions_of_bonding": 0, "is_polar": false, "nearest_neighbours_Å": {"N–H": 1.04, "C–H": 1.08, "C–N": 1.34, "Pt–N": 2.02, "Pt–Cl": 2.31}, "neighbours": {"Pt": "3 N (1 at 2.02 and 2 at 2.05 Å) and 3 Cl (2 at 2.31 and 1 at 2.34 Å) [PtN₃Cl₃ octahedron]", "C1, C3, C4 and C5": "1 H at 1.08 Å, 1 N at 1.34 to 1.35 Å and 1 C at 1.38 to 1.39 Å (N–C–C 107 to 110°)", "C2 and C6": "1 H at 1.08 Å and 2 C at 1.38 to 1.39 Å (C–C–C 105 to 106°)", "N1 and N3": "1 C at 1.34 to 1.35 Å, 1 N at 1.35 Å (C–N–N 107 to 111°) and 1 Pt at 2.02 to 2.05 Å", "N2": "1 C at 1.34 Å and 1 N at 1.35 Å (C–N–N 106°)", "N4": "1 H at 1.04 Å, 1 C at 1.34 Å and 1 N at 1.35 Å (C–N–N 110°)", "H1, H2, H3, H4, H5 and H7": "1 C at 1.08 Å", "H6": "1 N at 1.04 Å, facing 1 N at 1.82 Å (N–H···N 144°)", "Cl1 and Cl2": "1 Pt at 2.31 to 2.34 Å"}, "lowest_mixture_of_other_formulas": [{"formula": "NH4Cl", "space_group": "P-43m", "share_of_atoms": 0.525, "formation_energy_eV_per_atom": -0.706, "structure_is_from": "the Materials Project"}, {"formula": "C", "share_of_atoms": 0.3}, {"formula": "N2", "space_group": "P4_2/mnm", "share_of_atoms": 0.108, "formation_energy_eV_per_atom": -0.047, "structure_is_from": "the Materials Project"}, {"formula": "(NH4)2PtCl6", "space_group": "P2_1/c", "share_of_atoms": 0.035, "formation_energy_eV_per_atom": -0.754, "structure_is_by_analogy": true}, {"formula": "Pt", "share_of_atoms": 0.031}], "energy_above_that_mixture_meV_per_atom": 304}, "structure": {"cell": {"a": 6.822, "b": 13.351, "c": 7.544, "beta": 94.51}, "sites": [["Pt", "2e", 0.1826, 0.25, 0.4889], ["C", "2e", 0.3298, 0.25, 0.8809], ["C", "2e", 0.5076, 0.25, 0.9841], ["C", "2e", 0.651, 0.25, 0.8622], ["C", "4f", 0.2737, 0.0697, 0.2562], ["C", "4f", 0.4064, 0.5481, 0.6849], ["C", "4f", 0.4313, 0.0096, 0.2162], ["N", "2e", 0.3713, 0.25, 0.7094], ["N", "2e", 0.5671, 0.25, 0.6955], ["N", "4f", 0.3382, 0.1401, 0.3729], ["N", "4f", 0.467, 0.6265, 0.5931], ["H", "2e", 0.1806, 0.25, 0.9181], ["H", "2e", 0.5297, 0.25, 0.127], ["H", "2e", 0.809, 0.25, 0.8837], ["H", "4f", 0.121, 0.0676, 0.2082], ["H", "4f", 0.2546, 0.5248, 0.6701], ["H", "4f", 0.3954, 0.6675, 0.4911], ["H", "4f", 0.4274, 0.5539, 0.1277], ["Cl", "2e", 0.9562, 0.25, 0.2388], ["Cl", "4f", -0.0004, 0.1269, 0.6152]], "relaxed_in": "r²SCAN+rVV10", "before_relaxation": {"source": "a measured one from the Crystallography Open Database", "space_group": "P2_1/m", "cell": {"a": 6.831, "b": 13.5, "c": 7.642, "beta": 94.89}, "sites": [["Pt", "2e", 0.1845, 0.25, 0.4863], ["C", "2e", 0.3315, 0.25, 0.8719], ["C", "2e", 0.5083, 0.25, 0.9798], ["C", "2e", 0.6519, 0.25, 0.8562], ["C", "4f", 0.2748, 0.0713, 0.2576], ["C", "4f", 0.4072, 0.5486, 0.6857], ["C", "4f", 0.4307, 0.0115, 0.2191], ["N", "2e", 0.374, 0.25, 0.7076], ["N", "2e", 0.5686, 0.25, 0.6921], ["N", "4f", 0.3405, 0.1404, 0.3722], ["N", "4f", 0.4644, 0.6266, 0.5947], ["H", "2e", 0.2032, 0.25, 0.911], ["H", "2e", 0.5271, 0.25, 0.1044], ["H", "2e", 0.7897, 0.25, 0.8866], ["H", "4f", 0.1426, 0.0642, 0.2098], ["H", "4f", 0.2771, 0.5235, 0.6843], ["H", "4f", 0.401, 0.655, 0.514], ["H", "4f", 0.4258, 0.5439, 0.1423], ["Cl", "2e", 0.9601, 0.25, 0.2393], ["Cl", "4f", 0.0033, 0.1288, 0.6099]]}}, "measured": ["Measured at 120 K: a = 6.831 Å, b = 13.500 Å, c = 7.642 Å and β = 94.89° (Khripun et al., Acta Crystallographica E, 2005; COD 2207043). The relaxed volume is 2.5% smaller. In the measured cell, the relaxed fractional coordinates put every atom but H within 0.08 Å of its measured place, and every H within 0.25 Å. A measured place of H is often rough, above all where it was found with X-rays, which hardly see H and put it too near the atom that it is bonded to."], "notes_on_the_results": {"notes": ["DFT reaches this structure both by itself and after a learned potential has taken the relaxation's first steps. No distortion of lower symmetry was looked for, except any that an order of spins or orbitals brings, so the crystal may be unstable against one.", "The strongest bonds, judged by their lengths, form separate PtC₉N₆H₁₁Cl₃ groups, and the shortest contact between those is H–H at 2.53 Å. Between atoms other than H it is C–N at 3.30 Å.", "No moments survive from a start with parallel spins.", "The band gap is direct, at the zone-boundary point k = (0, 0, 0.5). The conduction bands are as low at a point near k = (0.15, 0, −0.35), to within 0.01 eV. Here k is in the reciprocal axes of the conventional cell."]}, "run_times": {"relaxation_and_ground_state": ["The learned potential PET-MAD, first guess at the structure, which DFT may not use (60 atoms): 22 s on 4 vCPUs (Intel Xeon).", "r²SCAN+rVV10 single point, 3 runs (60 atoms): from 13 s (8 k-points) to 34 s (18 k-points, spin-polarised) on 16 vCPUs (Intel Xeon), summing to 69 s.", "r²SCAN+rVV10 relaxation, 4 runs (60 atoms): from 22 s (8 k-points, 6 steps) to 43 s (18 k-points, 11 steps) on 16 vCPUs (Intel Xeon), summing to 2.0 min.", "r²SCAN+rVV10 single point with band energies, 2 runs (60 atoms, 18 k-points): 11 s (bands at 16 k-points) and 31 s (bands at 48 k-points) on 16 vCPUs.", "r²SCAN+rVV10+SOC single point with band energies (60 atoms, 8 k-points, bands at 13 k-points): 54 s on 16 vCPUs (Intel Xeon).", "Together these used 78 vCPU-minutes."]}}